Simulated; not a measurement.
{"formula": "NiPtGe2", "space_group": "P2_1/m", "property": "orbital make-up of the electronic states", "method": {"name": "r²SCAN, with Löwdin's projections of the states", "program": "our DFT code", "known_error": "In our tests on 61 crystals, our DFT code and VASP agreed within 0.05 eV on a centre and 1 point on a share nine times in ten, but another choice of orbitals often changes a share by 10 to 60% of itself, and typically moves a centre by 0.1 eV, or by 0.3 for an early metal's d and 0.7 for a metal's p."}, "notes": ["Our DFT code projects the states on free atoms' orbitals, made orthogonal by Löwdin's method, and our own script averages over energy, so counts and shares are approximate.", "A shell's centre is the mean energy of the middle 80% of its filled states, over all its element's atoms, and its marks are the means around their 10% and 90% points. Its count includes its share of the bonds, so a formally empty shell has one too.", "Energies are from the Fermi level, and states are counted down to −12 eV, or −17 for Ge 4s and Ge 4p. A shell may have gaps between its marks, so its centre is a mean and needn't be a level. Weight in a distant band can pull a mark far out, and the centre too.", "Densities of states are of both spins, and are converged to about 5%, except beside narrow peaks and in dips. Those at the Fermi level are averaged over about 0.1 eV, so beside a steep edge they take in its tail.", "The rest of the states lies in shells that aren't named, such as most elements' outer s, or in no orbital, as between the atoms. Most metals' empty p shells aren't projected on, so their neighbours' counts and shares take in part of that weight.", "These states are calculated without spin–orbit coupling, which would split Pt 5d."], "structure": {"cell": {"a": 5.458, "b": 3.604, "c": 6.061, "beta": 90.06}, "sites": [["Ni", "2e", 0.0036, 0.25, 0.3036], ["Pt", "2e", 0.4998, 0.25, 0.1997], ["Ge", "2e", 0.1734, 0.25, 0.9118], ["Ge", "2e", 0.7105, 0.25, 0.583]], "relaxed_in": "r²SCAN", "starting_structure": "a calculated one from the Open Quantum Materials Database"}, "values": {"filled_shells": {"Ni 3d": {"electrons_per_atom": 8.9, "centre_eV": -2.41, "lower_mark_eV": -4.1, "upper_mark_eV": -1.2}, "Pt 5d": {"electrons_per_atom": 8.9, "centre_eV": -4.36, "lower_mark_eV": -6.7, "upper_mark_eV": -2.2}, "Ge 4s": {"electrons_per_atom": 1.5, "centre_eV": -9.28, "lower_mark_eV": -11.8, "upper_mark_eV": -3.3}, "Ge 4p": {"electrons_per_atom": 2.8, "centre_eV": -4.34, "lower_mark_eV": -8.4, "upper_mark_eV": -1.2}}, "states_at_the_fermi_level_per_eV_per_atom": 0.38, "mean_states_per_eV_per_atom_in_ranges_from_the_fermi_level": {"−1.5 to 0 eV": 0.42, "−0.3 to 0 eV": 0.33, "0 to 0.3 eV": 0.34, "0 to 1.5 eV": 0.33}, "shares_at_the_fermi_level_percent": {"Ni 3d": 38, "Ge 4p": 33, "Pt 5d": 14, "Ge 4s": 11, "the rest": 5}, "states_at_the_fermi_level_per_eV_per_atom_of_its_element": {"Ni 3d": 0.57, "Pt 5d": 0.21, "Ge 4s": 0.083, "Ge 4p": 0.25}}, "ground_state": {"method": "r²SCAN", "program": "our DFT code", "energy_above_hull_meV_per_atom": 0, "magnetic_order": "none"}, "notes_on_the_results": {"notes": ["Within 1.5 eV of the Fermi level the density of states, per eV and atom and averaged over about 0.1 eV, is highest (0.77) at the lower end of that range. Within 1.5 eV of the Fermi level it is lowest (0.26) at −0.80 eV."]}, "run_times": {"this_property": ["Our DFT code, r²SCAN single point with density of states (8 atoms, 420 k-points, 2,376-point k-mesh for the density of states): 41 s on 16 vCPUs (AMD EPYC)."]}}